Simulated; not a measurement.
{"formula": "Pd7Pt4Cu", "space_group": "P-3m1", "property": "orbital make-up of the electronic states", "method": {"name": "r²SCAN, with Löwdin's projections of the states", "program": "our DFT code", "known_error": "In our tests on 61 crystals, our DFT code and VASP agreed within 0.05 eV on a centre and 1 point on a share nine times in ten, but another choice of orbitals often changes a share by 10 to 60% of itself, and typically moves a centre by 0.1 eV, or by 0.3 for an early metal's d and 0.7 for a metal's p."}, "notes": ["Our DFT code projects the states on free atoms' orbitals, made orthogonal by Löwdin's method, and our own script averages over energy, so counts and shares are approximate.", "A shell's centre is the mean energy of the middle 80% of its filled states, over all its element's atoms, and its marks are the means around their 10% and 90% points. Its count includes its share of the bonds, so a formally empty shell has one too.", "Energies are from the Fermi level, and states are counted down to −12 eV. A shell may have gaps between its marks, so its centre is a mean and needn't be a level. Weight in a distant band can pull a mark far out, and the centre too.", "Densities of states are of both spins, and are converged to about 5%, except beside narrow peaks and in dips. Those at the Fermi level are averaged over about 0.1 eV, so beside a steep edge they take in its tail.", "The rest of the states lies in shells that aren't named, such as most elements' outer s, or in no orbital, as between the atoms. Most metals' empty p shells aren't projected on, so their neighbours' counts and shares take in part of that weight.", "These states are calculated without spin–orbit coupling, which would split Pt 5d."], "caution": "The crystal's structure or ground state is in some doubt; see the notes after the results.", "structure": {"cell": {"a": 2.753, "c": 27.053}, "sites": [["Pd", "1a", 0, 0, 0], ["Pd", "2c", 0, 0, 0.2531], ["Pd", "2d", "1/3", "2/3", 0.1696], ["Pd", "2d", "1/3", "2/3", 0.4239], ["Pt", "2d", "1/3", "2/3", 0.6618], ["Pt", "2d", "1/3", "2/3", 0.9153], ["Cu", "1b", 0, 0, 0.5]], "relaxed_in": "r²SCAN", "starting_structure": "a calculated one from the Alexandria database"}, "values": {"filled_shells": {"Pd 4d": {"electrons_per_atom": 9.3, "centre_eV": -2.64, "lower_mark_eV": -4.9, "upper_mark_eV": -0.5}, "Pt 5d": {"electrons_per_atom": 8.9, "centre_eV": -3.24, "lower_mark_eV": -5.7, "upper_mark_eV": -0.6}, "Cu 3d": {"electrons_per_atom": 9.8, "centre_eV": -2.16, "lower_mark_eV": -3.7, "upper_mark_eV": -0.9}}, "states_at_the_fermi_level_per_eV_per_atom": 1.51, "mean_states_per_eV_per_atom_in_ranges_from_the_fermi_level": {"−1.5 to 0 eV": 1.65, "−0.3 to 0 eV": 1.69, "0 to 0.3 eV": 1.1, "0 to 1.5 eV": 0.47}, "shares_at_the_fermi_level_percent": {"Pd 4d": 60, "Pt 5d": 33, "Cu 3d": 2, "the rest": 5}, "states_at_the_fermi_level_per_eV_per_atom_of_its_element": {"Pd 4d": 1.55, "Pt 5d": 1.49, "Cu 3d": 0.36}}, "ground_state": {"method": "r²SCAN", "program": "our DFT code", "energy_above_hull_meV_per_atom": 23, "magnetic_order": "ferromagnetic", "kind_of_order_is_decided_in_this_method": false}, "notes_on_the_results": {"notes": ["Within 1.5 eV of the Fermi level the density of states, per eV and atom and averaged over about 0.1 eV, is highest (1.88) at the lower end of that range. Within 1.5 eV of the Fermi level it is lowest (0.25) at +0.85 eV.", "The remaining notes are on the crystal's structure and ground state.", "The magnetic order is undecided, since the lowest states are too close to rank with confidence. DFT often gives a metal weak moments that the real one lacks, so this one's may not be real.", "Spin–orbit coupling takes the ground state's largest spin moment from 0.33 to 0.21 μB."]}, "run_times": {"this_property": ["Our DFT code, r²SCAN single point with density of states (12 atoms, 675 k-points, 2,187-point k-mesh for the density of states, spin-polarised): 65 s on 16 vCPUs (AMD EPYC)."]}}